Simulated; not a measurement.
{"formula": "MoO(SO4)", "space_group": "P-1", "property": "Bader charges", "method": {"name": "r²SCAN+U (U = 2.7 eV on Mo), with Bader's analysis of the density", "program": "our DFT code", "known_error": "In our tests on over 100 crystals, our DFT code's and VASP's mean charges of an element differed by 0.01 e in the median, and by about 0.3 e at most, in perchlorates, where our DFT code's match a calculation with all the electrons."}, "notes": ["Sites are numbered by element in the order of the structure's list, and are given only where an element's atoms differ by 0.05 e or more.", "A Bader charge is not an oxidation state: in a salt it's usually smaller, and in an alloy it also counts how the atoms share the space.", "Our own script averages the atoms' charges, and gives any maximum of the density on a bond between two like atoms of a non-metal or metalloid to those atoms.", "The remaining notes are on the crystal's structure and ground state.", "The gap in r²SCAN+U may be too narrow, but a U on Mo or W can also open a gap in a crystal that is really a metal.", "r²SCAN+U can choose the wrong magnetic order, or give one to a crystal that really has none."], "values": {"mean_charges_e": {"Mo": 2.43, "S": 4.13, "O": -1.31}, "charges_of_unlike_sites_e": {"Mo1": 2.64, "Mo2": 2.22, "O1": -1.02, "O2": -1.38, "O3": -1.4, "O4": -1.37, "O5": -1.39}, "mean_basin_volumes_Å3": {"Mo": 11.3, "S": 3.4, "O": 14.7}}, "structure": {"cell": {"a": 5.181, "b": 5.268, "c": 7.367, "alpha": 110.07, "beta": 108.97, "gamma": 92.44}, "sites": [["Mo", "1a", 0, 0, 0], ["Mo", "1g", 0, 0.5, 0.5], ["S", "2i", 0.396, 0.1415, 0.7522], ["O", "2i", 0.0645, 0.2954, 0.236], ["O", "2i", 0.2946, 0.1865, 0.9258], ["O", "2i", 0.2767, 0.8687, 0.5865], ["O", "2i", 0.2987, 0.8258, 0.164], ["O", "2i", 0.3351, 0.3565, 0.6688]], "relaxed_in": "r²SCAN+U (U = 2.7 eV on Mo)", "starting_structure": "a calculated one from the Alexandria database"}, "ground_state": {"method": "r²SCAN+U", "program": "our DFT code", "energy_above_hull_meV_per_atom": 0, "magnetic_order": "antiferromagnetic"}, "run_times": {"this_property": ["Our DFT code, r²SCAN+U single point with Bader charges (28 atoms, 120 k-points, spin-polarised): 47 s on 16 vCPUs (AMD EPYC)."]}}